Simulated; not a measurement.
{"formula": "YAlH6", "space_group": "R-3m", "property": "spin–orbit splittings at the band edges", "method": {"name": "r²SCAN with spin–orbit coupling", "program": "dft", "known_error": "In our tests on 11 semiconductors with no atom heavier than tellurium, r²SCAN's split-off energies were typically 5% under the measured ones (in Carrier and Wei, arXiv:cond-mat/0403409), while its gaps are usually too narrow, and its spin splittings have had only one test against measurement (Sakano et al., arXiv:1205.3005)."}, "notes": ["The bands, and so the gap, were made self-consistent with spin–orbit coupling, with no atom moved.", "The crystal has an inversion, which with time reversal keeps every level twofold, so no band's spins are split.", "Coordinates of k are in the reciprocal axes of the conventional cell.", "The remaining notes are on the crystal's structure and ground state.", "The gap in r²SCAN is typically 20 to 30% too narrow, by our tests."], "structure": {"cell": {"a": 6.248, "c": 5.988}, "sites": [["Y", "3a", 0, 0, 0], ["Al", "3b", 0, 0, 0.5], ["H", "18h", 0.1215, 0.8785, 0.6819]], "relaxed_in": "r²SCAN", "starting_structure": "a guess, made by putting other elements into another crystal's structure, and relaxing or resizing it with learned potentials"}, "values": {"r²SCAN_gap_without_the_coupling_eV": 2.57, "r²SCAN_gap_with_the_coupling_eV": 2.57, "valence_top_at": "near k = (0.11, 0, 0.53)", "conduction_bottom_at": "Γ", "valence_spin_splitting_meV": 0, "valence_spin_splitting_coefficient_α_eV_Å": 0, "conduction_spin_splitting_meV": 0, "conduction_spin_splitting_coefficient_α_eV_Å": 0}, "ground_state": {"method": "r²SCAN", "program": "dft", "energy_above_hull_meV_per_atom": 36, "magnetic_order": "none"}, "notes_on_the_results": {"notes": ["Without the coupling, neither edge is a threefold level that lies clear of the other bands, so no split-off energy is given."]}, "run_times": {"this_property": ["r²SCAN+SOC single point with band energies (8 atoms, 160 k-points, with a search for the band edges over many further k-points): 4 s on 16 vCPUs (Intel Xeon)."]}}